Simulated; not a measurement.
{"formula": "CoAsO4", "space_group": "I4_1md", "property": "refractive index and optical absorption", "method": {"name": "r²SCAN+U by independent particles, moved to HSE06's gap, without excitons, local fields, phonons or spin–orbit coupling", "program": "dft"}, "notes": ["The onsets share the error of HSE06's gap. In our tests on eight compounds of Cr, Fe, Co or Ni without moments, HSE06's gap was always wider than the measured one, by 0.5 to 2.3 eV, about as much as it lay above plain r²SCAN's.", "Coordinates of k are in the reciprocal axes of the conventional cell.", "The remaining notes are on the crystal's structure and ground state.", "In a compound of low-spin Fe, Co or Ni without moments, the gap in r²SCAN+U can be too wide as well as too narrow."], "caution": "Some of these results are doubtful; see the notes after them.", "structure": {"cell": {"a": 6.149, "c": 5.677}, "sites": [["Co", "4a", 0, 0, 0], ["As", "4a", 0, 0, 0.4877], ["O", "8b", 0, 0.1908, 0.7369], ["O", "8b", 0, 0.1927, 0.2533]], "relaxed_in": "r²SCAN+U (U = 2.3 eV on Co)", "starting_structure": "a calculated one from the Alexandria database"}, "values": {"refractive_index_at_long_wavelengths": 2.24, "electronic_permittivity": 5.04, "refractive_index_at_589_nm": 2.32, "refractive_index_at_589_nm_by_polarisation": {"across c": 2.26, "along c": 2.44}, "birefringence_at_long_wavelengths": 0.175, "birefringence_at_589_nm": 0.184, "abbe_number": 22, "onset_of_direct_absorption_at_1_per_μm_eV": 3.69, "onset_above_band_gap_eV": 0.43, "onset_of_direct_absorption_at_10_per_μm_eV": 4.02, "direct_absorption_at_589_nm_per_μm": 0, "efficiency_of_an_ideal_solar_cell_0.5_μm_thick_by_direct_absorption_percent": 0.6}, "ground_state": {"method": "r²SCAN+U", "program": "dft", "energy_above_hull_meV_per_atom": 29, "magnetic_order": "none"}, "notes_on_the_results": {"notes": ["The shift to HSE06's gap, of 1.39 eV, is probably set by d or f levels. It would then be false for the other transitions, and this spectrum far from the real one.", "Every transition is moved up by 1.39 eV, which makes the least direct gap 3.46 eV, as in HSE06. The band gap in HSE06 is 3.26 eV, and without phonons nothing is absorbed between the two.", "The transition across r²SCAN+U's least direct gap, at a point near k = (0, 0, 0.84), is forbidden or nearly so: its Kane energy 2|p|²/m is under 0.01 eV. The first transition at that point whose mean Kane energy is 1 eV or more lies 1.98 eV higher.", "Some polarisation reaches 1 per μm at 3.66 eV, and at 3.83 eV all of them do, a spread of 0.17 eV. By axis, it is first reached at 3.66 eV across c and 3.83 eV along c.", "Up to 10 eV, the mean ε₂, smoothed, has peaks of 5.3 at 5.5 eV and 8.0 at 6.9 eV.", "If this gap lies between the filled and the empty d levels of Co, HSE06 may overstate it, since in pyrite it sets such levels over 1 eV farther apart than GW does (Zhang and Jiang, 2021, Front. Chem. 9, 747972). The onsets would then be too high, and the index too low.", "The remaining notes are on the crystal's structure and ground state.", "Learned potentials relaxed some other structures of this formula and put them higher, and DFT didn't calculate them, so one may still be lower."], "on_the_method": {"known_error": "In our test on pyrite, in which so large a shift was set by d levels, this method put the edge of absorption over 1 eV too high."}}, "run_times": {"this_property": ["HSE06 single point with band energies (12 atoms, 5×5×5 k-mesh, bands at 7 k-points): 28 s on 16 vCPUs (AMD EPYC).", "r²SCAN+U single point with independent-particle optics, 2 runs (12 atoms, 7×7×7 k-mesh): 31 s (1 k-point for the optics, 26 empty bands) and 3.5 min (38 empty bands) on 4 vCPUs (AMD EPYC).", "Together these used 23 vCPU-minutes."]}}